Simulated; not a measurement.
{"material": "amorphous Ge₂₁Se₇₉", "nominal_atomic_percent": {"Ge": 21.0, "Se": 79.0}, "how_its_cells_were_made": "A learned potential (a NEP) cooled 6 melts of about 100 atoms (starting temperature 1200 K) at 0.7 K/ps, under 0.3 GPa, and another, PET-MAD, annealed them. VASP, in r²SCAN+rVV10 without spin, then relaxed each glass's atoms and volume at 0 K. The melts were cooled under a load, which was chosen to bring six trial glasses near their measured densities. So fast a quench leaves more disorder than a real glass has, and the composition may really crystallise or unmix.", "cell": "Number 5 of 6. One cell's values scatter about the glass's.", "atoms_in_the_cell": {"Ge": 21, "Se": 79}, "structure": {"method": "A learned potential's quench, last relaxed in r²SCAN+rVV10 by our DFT code.", "cubic_cell_side_angstrom": 14.547, "positions_angstrom": {"Ge": [[14.09, 3.52, 2.15], [4.15, 4.39, 11.79], [3.88, 1.74, 9.14], [11.53, 10.46, 12.28], [5.91, 2.28, 14.34], [1.86, 9.15, 7.81], [11.5, 7.01, 7.2], [10.94, 3.38, 11.72], [12.86, 14.09, 5.26], [13.7, 11.37, 2.1], [3.96, 7.2, 1.92], [11.94, 14.35, 8.12], [5.47, 9.31, 3.5], [4.58, 10.33, 9.82], [7.35, 12.28, 3.09], [9.61, 12.69, 5.94], [12.6, 3.9, 9.11], [7.23, 1.28, 3.04], [9.4, 7.84, 11.26], [5.23, 12.82, 11.35], [8.76, 9.44, 4.71]], "Se": [[1.1, 5.63, 13.35], [6.04, 5.28, 10.68], [6.9, 3.25, 8.28], [3.67, 1.47, 2.29], [5.17, 11.51, 2.64], [5.17, 10.56, 12.11], [12.96, 10.82, 4.29], [7.34, 1.52, 12.53], [5.9, 7.38, 11.86], [9.3, 5.84, 9.98], [10.71, 2.52, 9.47], [9.66, 11.32, 11.11], [7.33, 12.99, 5.36], [6.0, 1.07, 8.28], [12.68, 5.01, 11.18], [1.23, 3.37, 7.4], [12.32, 9.84, 0.92], [2.33, 5.85, 11.36], [14.54, 14.37, 3.56], [6.37, 4.14, 6.18], [12.34, 1.53, 6.48], [13.3, 13.69, 1.68], [14.47, 3.56, 13.17], [12.55, 4.87, 6.98], [4.75, 4.36, 14.09], [3.22, 8.28, 14.44], [3.64, 2.08, 11.47], [10.94, 3.85, 0.8], [1.87, 1.12, 6.42], [7.86, 7.73, 13.08], [0.34, 7.37, 8.22], [11.56, 6.0, 1.43], [11.92, 2.71, 2.68], [6.57, 9.24, 5.59], [5.12, 0.62, 3.96], [11.75, 7.43, 4.85], [0.91, 3.25, 4.12], [5.71, 12.33, 9.05], [0.26, 2.92, 9.48], [1.06, 8.86, 0.47], [11.09, 11.51, 14.37], [8.83, 1.78, 4.73], [0.79, 2.37, 0.49], [6.31, 7.67, 1.97], [10.1, 10.4, 6.4], [13.81, 10.66, 11.64], [12.79, 8.39, 8.67], [11.42, 8.11, 12.5], [9.21, 6.95, 7.75], [10.91, 13.43, 4.07], [14.36, 12.63, 12.9], [1.47, 10.96, 1.61], [11.09, 14.34, 11.72], [8.41, 4.06, 5.02], [11.74, 1.58, 13.12], [9.12, 4.49, 12.54], [9.62, 13.79, 8.04], [4.42, 0.47, 0.31], [8.89, 10.54, 2.62], [7.11, 3.16, 1.65], [2.23, 10.66, 9.57], [8.07, 14.04, 1.7], [9.51, 7.24, 4.2], [2.21, 0.12, 8.47], [3.83, 8.01, 7.12], [12.9, 14.11, 10.26], [0.03, 9.19, 4.71], [13.3, 12.68, 7.11], [2.96, 13.53, 11.47], [1.44, 10.58, 5.98], [13.94, 5.83, 1.53], [3.43, 3.88, 8.09], [3.31, 4.96, 2.31], [6.94, 13.75, 12.71], [2.01, 12.43, 13.51], [2.02, 5.3, 4.32], [3.25, 8.51, 3.75], [5.1, 8.12, 9.12], [9.31, 9.53, 9.59]]}}, "density": {"method": "The volume that VASP's r²SCAN+rVV10 gave after the learned potential's quench.", "known_error": "It was about 4% under the measured density in 32 chalcogenide glasses and films.", "g_per_cm3": 4.19}, "thermal_conductivity": {"method": "Calculated by the harmonic theory of Allen and Feldman, in r²SCAN+rVV10 without spin, by our plane-wave PAW DFT code. That relaxed the cell's atoms again at its volume, to 0.003 eV/Å, and found its force constants by perturbation theory, at 300 eV and Γ. They were interpolated to 4×4×4 wavevectors, with the long-ranged forces of the Born charges. A mode's diffusivity sums its couplings to the others by the heat flux, and we gave that sum's delta function a Gaussian's standard deviation of 0.38 meV, which is four spacings of the lower half of the modes. The modes have Bose–Einstein statistics, and the structure is frozen at every temperature. Anharmonicity, the long free paths of sound waves, any electrons' heat and a film's interfaces are left out.", "known_error": "It usually reads low, and it failed its check on changes. For about 35 chalcogenide glasses and films at room temperature, it gave a median of about 0.75 of the measured value, and 0.6 to 1.15 for eight in ten. Most bulk selenides read about 0.7, as did Ge₂Sb₂Te₅, the best-measured film, while one laboratory's films and two Te-rich glasses mostly read high. It followed the changes among bulk Ge–Ga–Se glasses, but among like tellurides it did worse than assuming none. Other temperatures are unchecked, and many such glasses soften or crystallise below 600 K.", "at_300_k_w_per_m_k": 0.133, "along_x_y_and_z_at_300_k_w_per_m_k": [0.123, 0.137, 0.138], "by_temperature_w_per_m_k": {"100 K": 0.12, "150 K": 0.127, "200 K": 0.13, "250 K": 0.132, "300 K": 0.133, "400 K": 0.134, "500 K": 0.134, "600 K": 0.134}}, "dielectric_response": {"method": "Perturbation theory in r²SCAN+rVV10 by our DFT code, on one shifted k-point, with the ions' part from the harmonic modes at Γ. One soft mode can dominate that part in a cell.", "known_error": "These weren't checked against measurements, and defect levels in a quenched cell's gap can inflate them. In 99 chalcogenide cells the electronic constant was a median 6% above that of a method in VASP, and the static one 9%.", "electronic_dielectric_constant": 6.65, "static_dielectric_constant": 10.0, "mean_born_charges_e": {"Ge": 2.37, "Se": -0.63}}, "run_times": ["r²SCAN+rVV10 relaxation, perturbation theory with a field and Allen–Feldman sums in our DFT code (100 atoms): 1,145 s on 16 vCPUs (AMD EPYC)."]}